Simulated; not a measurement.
{"formula": "Zn2Mn(PO4)2", "space_group": "P2_1/c", "property": "magnetic ground state among collinear orders", "method": {"name": "r²SCAN+U (U = 1.7 eV on Mn)", "program": "dft", "known_error": "On oxides and halides with a U in our tests, it told rightly whether a magnet has a net moment or is an antiferromagnet in 158 of 184, missed measured ordered moments by 0.3 μB on average, and gave an order to 10 of 11 that really have none. Its competing phases and elements may have used one too. Put on one zero, their energies agreed within 0.13 meV per atom in nine of ten, but about one magnetic run in fifty ended in another state."}, "notes": ["The moments are spins alone, and a site's is that within a sphere whose radius is about 0.4 of its atom's shortest bond.", "In our tests on oxides of divalent Mn or Ni, the gap in r²SCAN with a U was mostly too narrow, by up to 1.8 eV."], "caution": "Some of these results are doubtful; see the notes after them.", "values": {"magnetic_order": "antiferromagnetic", "kind_of_order_is_decided_in_this_method": true, "net_moment_μB_per_formula_unit": 0.0, "site_moments_μB": {"Mn": [4.21, -4.21]}, "list_of_orders": [{"order": "the ground state's order (spins opposed in none of the Mn–Mn pairs at 5.06 Å and all at 6.14 Å)", "energy_meV_per_magnetic_atom": -1.7}, {"order": "spins opposed in all of the Mn–Mn pairs at 5.06 Å and all at 6.14 Å", "energy_meV_per_magnetic_atom": -1.5}, {"order": "spins opposed in all of the Mn–Mn pairs at 5.06 Å and half at 6.14 Å", "energy_meV_per_magnetic_atom": -0.9}, {"order": "spins opposed in none of the Mn–Mn pairs at 5.06 Å and half at 6.14 Å", "energy_meV_per_magnetic_atom": -0.9}, {"order": "parallel spins", "energy_meV_per_magnetic_atom": 0}]}, "structure": {"cell": {"a": 5.058, "b": 8.61, "c": 8.758, "beta": 120.45}, "sites": [["Zn", "4e", 0.0442, 0.134, 0.6208], ["Mn", "2a", 0, 0, 0], ["P", "4e", 0.3342, 0.6949, 0.3011], ["O", "4e", 0.1759, 0.6433, 0.7461], ["O", "4e", 0.1804, 0.5835, 0.1396], ["O", "4e", 0.2886, 0.6365, 0.45], ["O", "4e", 0.3231, 0.2038, 0.1392]], "relaxed_in": "r²SCAN+U (U = 1.7 eV on Mn)", "starting_structure": "a guess, made by putting other elements into another crystal's structure, and relaxing or resizing it with learned potentials"}, "ground_state": {"method": "r²SCAN+U", "program": "dft", "energy_above_hull_meV_per_atom": 0}, "notes_on_the_results": {"notes": ["By their coarse meshes of k-points, the list's energies can be several meV off.", "Spins are parallel out to 5.06 Å, and opposed in all of the Mn–Mn pairs at 6.14 Å and in all at 6.39 Å. The spins form alternating (010) layers, 4.3 Å apart.", "This is the lowest state found from six collinear starts. The list's distances and energies, per Mn, are from rougher runs with fewer k-points, on the structure relaxed from parallel spins. With the full k-points, and relaxed only where that promised a gain, this state lies 1.7 meV per Mn below parallel spins. Relaxing this order promised next to no gain, so its structure is the one to which the parallel start relaxed. The list leaves out further states, from −0.4 up."]}}